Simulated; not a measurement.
{"formula": "CoFeP4O12", "space_group": "C2/c", "property": "a calculation that gave no result", "of": {"calculation": "a core-hole calculation", "settings": {"element": "Co"}}, "method": {"name": "a core-hole calculation in r²SCAN, for the crystal as relaxed in r²SCAN+U (U = 2.3 eV on Co and 2.5 eV on Fe)", "program": "VASP 6.6.1"}, "notes": ["The remaining notes are on the crystal's structure and ground state.", "In our tests on oxides, the gap in r²SCAN with a U missed measured ones by 0.5 eV on average, and was about as often too wide as too narrow.", "r²SCAN+U can choose the wrong magnetic order, or give one to a crystal that really has none."], "structure": {"cell": {"a": 11.861, "b": 8.359, "c": 9.96, "beta": 118.56}, "sites": [["Co", "4c", 0.25, 0.25, 0], ["Fe", "4e", 0, 0.5524, 0.25], ["P", "8f", 0.01, 0.2348, 0.4773], ["P", "8f", 0.195, 0.0065, 0.6968], ["O", "8f", 0.0344, 0.3757, 0.4069], ["O", "8f", 0.0482, 0.2561, 0.918], ["O", "8f", 0.0756, 0.1093, 0.1538], ["O", "8f", 0.142, 0.1399, 0.5658], ["O", "8f", 0.2044, 0.4168, 0.824], ["O", "8f", 0.2322, 0.0761, 0.8479]], "relaxed_in": "r²SCAN+U (U = 2.3 eV on Co and 2.5 eV on Fe)", "starting_structure": "a guess, made by putting other elements into another crystal's structure, and relaxing or resizing it with learned potentials"}, "ground_state": {"method": "r²SCAN+U", "program": "our DFT code", "energy_above_hull_meV_per_atom": 0, "magnetic_order": "antiferromagnetic"}, "notes_on_the_results": {"notes": ["The electrons did not reach self-consistency."]}, "run_times": {"this_calculation": ["VASP, r²SCAN ground state with its core levels (72 atoms, 60 k-points, spin-polarised): 8.6 h on 16 vCPUs (Intel Xeon).", "VASP, r²SCAN ΔSCF core-level binding energy from a ground state and a core-hole run, with its SCF unconverged (72 atoms, 12 k-points, spin-polarised): 5.4 h on 16 vCPUs (AMD EPYC).", "Together these used 224 vCPU-hours."]}}